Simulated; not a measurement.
{"formula": "PuTaO4", "space_group": "P2/c", "property": "band gap", "method": {"name": "HSE06, without phonons or spin–orbit coupling", "program": "dft", "known_error": "We have no test on such magnets, and in our tests on four magnetic dioxides of actinides HSE06 missed the measured gap by 0.3 eV on average."}, "notes": ["HSE06's band edges were sought on its k-mesh, at points where the ground state's bands lie at or near their edges, and where its own levels pointed to a narrower gap. So a place that symmetry doesn't fix is usually taken from those bands, and is only rough.", "Spin–orbit coupling, which is left out, splits a partly filled f shell, and may change this gap markedly.", "Coordinates of k are in the reciprocal axes of the conventional cell.", "The remaining notes are on the crystal's structure and ground state.", "A partly filled 5f shell has several states in r²SCAN, and a calculation can end in one that is up to 0.1 eV per atom above the lowest, with another gap and another ranking of the magnetic orders.", "r²SCAN puts the filled 5f levels of plutonium too high and the empty ones too low, so the real gap may be much wider than r²SCAN's, as it was by 1.5 to 2 eV in our tests of three dioxides.", "r²SCAN can choose the wrong magnetic order, or give one to a crystal that really has none."], "caution": "The crystal's structure or ground state is in some doubt; see the notes after the results.", "structure": {"cell": {"a": 5.242, "b": 5.599, "c": 5.412, "beta": 96.66}, "sites": [["Pu", "2e", 0, 0.2299, 0.25], ["Ta", "2f", 0.5, 0.6842, 0.25], ["O", "4g", 0.2553, 0.0927, 0.6141], ["O", "4g", 0.2775, 0.4361, 0.9998]], "relaxed_in": "r²SCAN", "starting_structure": "a calculated one from the Open Quantum Materials Database"}, "values": {"band_gap_eV": 3.11, "gap_type": "indirect", "valence_top_at": "Γ", "conduction_bottom_at": "near k = (0, 0.33, 0.33)", "least_direct_gap_eV": 3.14, "least_direct_gap_at": "near k = (0, 0, 0.2)", "band_gap_with_spin_orbit_eV": null}, "ground_state": {"method": "r²SCAN", "program": "dft", "energy_above_hull_meV_per_atom": 5, "band_gap_eV": 0.82, "band_gap_with_spin_orbit_eV": 0.67, "magnetic_order": "antiferromagnetic"}, "notes_on_the_results": {"notes": ["HSE06 with spin–orbit coupling isn't set up here for magnets. The change that the coupling makes in r²SCAN would leave a gap of 2.96 eV, but what it does to this partly filled shell there needn't hold in HSE06.", "The remaining notes are on the crystal's structure and ground state.", "The crystal lies 5 meV per atom above another structure of this formula, one built by analogy with a form of CeTaO₄, in space group P2_1/c.", "The ground state's moments on plutonium are the spins alone, without the orbital moments that spin–orbit coupling brings. The real moments on plutonium, and their order, may be quite different, or they may vanish."]}, "run_times": {"this_property": ["HSE06 single point with band energies, 2 runs (12 atoms, 54 k-points, bands at 9 k-points, spin-polarised): 5.7 to 8.0 min each on 16 vCPUs (Intel Xeon).", "PBEsol+U single point, 3 runs (12 atoms, 3×3×3 k-mesh, spin-polarised): 13 to 39 s each on 4 vCPUs (Intel Xeon), summing to 83 s.", "PBEsol+U search for the lowest filling of the orbitals (12 atoms, 3×3×3 k-mesh, spin-polarised, light settings): 84 s on 4 vCPUs (Intel Xeon).", "Together these used 3.8 vCPU-hours."]}}